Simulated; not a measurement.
{"material": "amorphous SiO₂/largely crystalline HfO₂ with an oxide layer of 75% Sn and 25% Sr", "family": "dipole layers between amorphous silica and largely crystalline hafnia", "design": {"dopant": "Sr", "codopant": "Sn", "share": 75}, "added_cations_1e14_per_cm2": {"Sn": 5.44, "Sr": 1.81}, "method": "Learned potentials made this structure. NEP89 quenched the two films, and PET-MAD relaxed them, and then, with every mass set to 25 u, melted the middle of the stack at 5000 K, held it at 3200 K for 4.5 ps, cooled it to 1400 K in 9 ps and then to 100 K, and relaxed it. r²SCAN at 500 eV (PAW, Γ point, dipole correction) then relaxed it for up to 12 steps, towards 0.12 eV/Å. Atoms tagged 0 stayed where the potentials put them, and those tagged 2 moved as one body. The undoped stacks' and crystalline oxides' values were calculated beforehand in the DFT code, with the same PAW files. A threshold shift is the vacuum step of a blank, which is the same stack with a layer of HfO₂, less this stack's.", "check_against_measurements": "This method missed its check: for six elements, differences between mean shifts were 0.32 V off, where 0.25 was allowed and predicting no change gives 0.44. That supports a large change's direction, and not its size. The other quantities are unchecked. No measured shift was compared for Sn. Measured with Sr alone, in other stacks: the most negative of five caps of unknown dose (Kirsch et al., Applied Physics Letters, 2008), whose shifts were 0.25 to 0.6 V in size (Sivasubramani et al., VLSI Symposium 2007).", "limits": "There is no silicon channel, gate metal or fixed charge, and the layer was put at the interface by hand. The potentials have no explicit long-range electrostatics. PET-MAD's energies favour large dipoles more than r²SCAN's do, so it probably exaggerates differences between layers. The slab's free faces can set its gap. The melt's height is fixed by an assumed volume for each oxide, which the added thickness mostly repeats.", "note": "This is one small glass. Its step scatters from glass to glass by 0.6 to 1.2 V, depending on the layer, so only the mean of many is a prediction. A state's shares are as the DFT code divides it among the atoms, and another division would give other shares.", "zero_of_the_shifts": "The blank only adds HfO₂ to HfO₂, which should shift nothing, yet its vacuum step lies 0.26 ± 0.05 V from that of the stack with no layer, for an unknown cause. So the zero of these shifts is unsure by about that much, and those from the blank were mostly more negative than the measured ones.", "threshold_shift_of_all_cells_V": {"mean": -0.288, "standard_error": 0.073, "cells": 123, "mean_from_the_stack_with_no_layer": -0.022}, "r2SCAN": {"vacuum_step_hafnia_less_silica_eV": -0.353, "slab_gap_eV": 2.367, "highest_filled_state_shares": {"O": 0.94, "Si": 0.0, "Hf": 0.05, "Sn": 0.0, "Sr": 0.01}, "lowest_empty_state_shares": {"O": 0.59, "Si": 0.03, "Hf": 0.03, "Sn": 0.35, "Sr": 0.01}, "threshold_shift_V": -1.07, "largest_force_left_eV_per_angstrom": 0.11, "dopants": {"Sn": {"effective_coordination_number": 4.59, "oxygen_bond_angstrom": 2.012, "share_of_its_oxygens_on_Si": 0.48, "share_of_its_oxygens_on_Hf": 0.43}, "Sr": {"effective_coordination_number": 6.96, "oxygen_bond_angstrom": 2.578, "share_of_its_oxygens_on_Si": 0.4, "share_of_its_oxygens_on_Hf": 0.47}}, "Si_O_Si_bridges": 41, "oxygens_on_one_Si": 14, "O_O_bonds": 0}, "structure_from_the_learned_potentials": {"cell_angstrom": [10.5, 10.5, 29.0], "elements": "O O Si O O O O O O Si Si O Si Si Si O O O Si O O O Si O O O Si Si O O Si O O O Si O Si O O Si O O O O O Si O Si O Si Si O O Si Si Si O O O O O Si O O O O Si Si O O O O Hf Hf O Hf O O Hf O Hf O O Hf Hf O Hf O Hf O O O O O O Hf O O O O O Hf O Hf O O Hf Hf O O Hf O O O O O O O O O Hf O O O O Hf O O Hf Hf Hf O O Hf O Hf Hf O O O O O Hf O O O O Sn Sn O O O O Sn Sr Sn O O Sn Sr O Sn O O O O", "tags": "1000010001111101010001000001111010010001110111011001110010010001001010101112121211112221212222111111221111212121222121221211221211112222222211221111111111111111111111", "positions_angstrom": [[4.983, 4.269, 10.043], [2.27, 1.735, 8.327], [4.449, 5.534, 6.13], [8.019, 7.15, 5.137], [8.524, 3.012, 6.362], [0.354, 4.858, 10.377], [5.318, 6.712, 5.389], [0.569, 9.319, 8.577], [6.514, 10.289, 7.627], [2.972, 0.788, 9.492], [0.389, 8.161, 11.938], [6.242, 8.028, 9.707], [9.675, 3.494, 12.951], [2.415, 10.171, 12.116], [6.81, 8.898, 8.445], [7.648, 3.958, 16.708], [5.598, 1.404, 5.764], [8.336, 9.106, 9.066], [6.651, 0.181, 6.029], [6.735, 7.722, 7.335], [9.37, 0.597, 7.781], [2.003, 0.548, 10.812], [8.494, 4.187, 7.474], [1.124, 5.967, 8.253], [9.398, 8.479, 6.828], [2.342, 7.92, 7.106], [1.857, 1.486, 6.739], [9.307, 4.458, 10.099], [4.399, 1.2, 10.201], [10.064, 9.575, 12.012], [8.993, 3.807, 15.794], [7.057, 4.287, 8.174], [3.736, 4.871, 12.399], [2.818, 5.676, 6.036], [5.484, 4.293, 8.519], [0.275, 4.619, 13.285], [4.62, 2.615, 6.262], [8.17, 0.663, 5.592], [8.886, 5.684, 7.058], [6.992, 6.898, 10.674], [1.987, 8.592, 12.105], [5.519, 6.362, 11.319], [1.88, 10.378, 6.508], [10.426, 7.372, 13.24], [8.921, 3.669, 11.469], [1.284, 6.07, 9.869], [4.791, 5.529, 7.725], [3.551, 4.796, 14.023], [2.49, 5.969, 14.427], [1.972, 9.331, 7.741], [1.638, 6.504, 6.786], [8.106, 5.744, 10.121], [4.033, 9.952, 12.103], [4.249, 5.366, 10.967], [9.27, 1.555, 6.458], [6.573, 7.714, 5.715], [0.516, 7.356, 10.526], [0.367, 1.914, 6.18], [4.869, 4.063, 5.53], [6.513, 0.003, 11.407], [4.868, 2.918, 7.864], [9.285, 6.987, 6.176], [3.149, 9.836, 8.733], [3.577, 8.773, 15.677], [9.59, 3.572, 8.502], [6.321, 9.27, 5.242], [5.066, 0.676, 11.627], [9.541, 9.507, 8.084], [10.336, 2.037, 12.903], [3.066, 2.214, 5.942], [2.885, 5.997, 10.284], [0.346, 6.641, 5.784], [4.826, 4.37, 19.664], [8.362, 4.434, 19.778], [0.735, 8.006, 18.92], [3.135, 0.693, 22.326], [6.744, 3.247, 19.284], [8.385, 9.785, 21.847], [4.976, 9.687, 19.725], [6.634, 7.38, 23.86], [10.202, 1.61, 18.132], [8.376, 10.438, 14.048], [9.758, 3.042, 19.445], [6.355, 1.984, 17.651], [10.135, 5.94, 22.337], [3.131, 4.566, 23.811], [8.388, 3.276, 23.433], [3.146, 5.62, 20.062], [4.886, 8.528, 23.431], [6.643, 8.488, 20.072], [1.386, 7.057, 22.045], [4.884, 1.811, 22.04], [4.885, 7.059, 22.042], [3.133, 9.817, 23.794], [5.927, 0.499, 15.909], [8.222, 9.906, 19.657], [3.274, 3.334, 14.514], [3.125, 0.5, 20.194], [4.586, 3.129, 18.019], [1.165, 5.442, 18.062], [10.133, 7.379, 23.86], [3.135, 5.94, 22.337], [6.629, 0.49, 20.281], [1.384, 4.338, 19.683], [4.976, 0.675, 18.348], [1.413, 2.719, 18.3], [6.634, 5.943, 22.334], [3.172, 1.77, 18.537], [10.139, 2.126, 23.854], [9.774, 2.568, 16.442], [8.385, 8.53, 23.432], [5.232, 5.657, 17.983], [8.39, 4.535, 21.854], [1.389, 1.81, 22.035], [1.38, 9.782, 21.847], [6.582, 5.72, 20.206], [6.637, 9.822, 23.803], [5.691, 3.049, 15.818], [4.89, 9.783, 21.848], [10.14, 4.569, 23.811], [1.568, 9.519, 19.77], [3.135, 2.123, 23.86], [5.396, 8.592, 17.917], [10.165, 5.545, 20.255], [4.881, 4.533, 21.854], [4.884, 3.276, 23.435], [8.393, 5.804, 18.312], [6.636, 4.569, 23.805], [4.557, 1.82, 14.848], [6.843, 7.147, 18.583], [10.175, 6.774, 17.809], [3.168, 3.148, 20.049], [8.384, 7.059, 22.043], [10.137, 0.691, 22.327], [6.635, 2.129, 23.856], [1.385, 8.526, 23.431], [6.635, 0.694, 22.328], [3.138, 7.377, 23.863], [10.134, 9.82, 23.802], [8.386, 1.81, 22.04], [3.304, 8.539, 19.637], [4.924, 5.514, 14.608], [1.388, 3.275, 23.433], [1.385, 4.531, 21.852], [1.579, 0.115, 17.999], [8.601, 3.577, 14.217], [1.908, 0.211, 13.561], [5.695, 9.002, 15.981], [7.459, 9.379, 12.743], [7.764, 7.656, 11.868], [6.015, 8.769, 14.012], [8.173, 0.898, 18.152], [3.195, 1.202, 16.222], [2.08, 10.09, 16.013], [3.039, 6.979, 17.845], [6.039, 5.097, 16.2], [9.744, 5.263, 15.944], [6.665, 7.084, 16.325], [0.505, 6.103, 14.613], [4.057, 7.669, 13.287], [10.153, 0.208, 19.98], [10.284, 0.291, 13.71], [8.545, 8.361, 18.346], [5.021, 1.665, 12.89], [0.674, 7.433, 16.151], [0.215, 10.448, 15.631]]}, "structure_after_r2SCAN": {"cell_angstrom": [10.5, 10.5, 29.0], "elements": "O O Si O O O O O O Si Si O Si Si Si O O O Si O O O Si O O O Si Si O O Si O O O Si O Si O O Si O O O O O Si O Si O Si Si O O Si Si Si O O O O O Si O O O O Si Si O O O O Hf Hf O Hf O O Hf O Hf O O Hf Hf O Hf O Hf O O O O O O Hf O O O O O Hf O Hf O O Hf Hf O O Hf O O O O O O O O O Hf O O O O Hf O O Hf Hf Hf O O Hf O Hf Hf O O O O O Hf O O O O Sn Sn O O O O Sn Sr Sn O O Sn Sr O Sn O O O O", "tags": "1000010001111101010001000001111010010001110111011001110010010001001010101112121211112221212222111111221111212121222121221211221211112222222211221111111111111111111111", "positions_angstrom": [[4.968, 4.224, 10.024], [2.27, 1.735, 8.327], [4.449, 5.534, 6.13], [8.019, 7.15, 5.137], [8.524, 3.012, 6.362], [0.411, 4.836, 10.34], [5.318, 6.712, 5.389], [0.569, 9.319, 8.577], [6.514, 10.289, 7.627], [3.005, 0.801, 9.464], [0.419, 8.199, 11.874], [6.252, 8.0, 9.688], [9.784, 3.53, 12.823], [2.484, 10.18, 12.045], [6.81, 8.898, 8.445], [7.85, 3.8, 16.565], [5.598, 1.404, 5.764], [8.336, 9.107, 9.06], [6.651, 0.181, 6.029], [6.735, 7.722, 7.335], [9.37, 0.597, 7.781], [2.056, 0.61, 10.792], [8.494, 4.187, 7.474], [1.124, 5.967, 8.253], [9.398, 8.479, 6.828], [2.342, 7.92, 7.106], [1.857, 1.486, 6.739], [9.362, 4.447, 10.045], [4.465, 1.181, 10.08], [10.047, 9.59, 11.951], [9.165, 3.757, 15.604], [7.057, 4.287, 8.174], [3.712, 4.867, 12.308], [2.818, 5.676, 6.036], [5.484, 4.293, 8.519], [0.362, 4.687, 13.12], [4.62, 2.615, 6.262], [8.17, 0.663, 5.592], [8.886, 5.684, 7.058], [7.056, 6.858, 10.613], [2.027, 8.621, 11.952], [5.592, 6.302, 11.258], [1.88, 10.378, 6.508], [10.532, 7.452, 13.219], [8.979, 3.624, 11.376], [1.314, 6.073, 9.86], [4.791, 5.529, 7.725], [3.649, 4.758, 13.939], [2.612, 5.927, 14.395], [1.972, 9.331, 7.741], [1.638, 6.504, 6.786], [8.168, 5.715, 10.044], [4.101, 9.969, 12.023], [4.275, 5.363, 10.911], [9.27, 1.555, 6.458], [6.573, 7.714, 5.715], [0.508, 7.341, 10.494], [0.367, 1.914, 6.18], [4.869, 4.063, 5.53], [6.584, -0.051, 11.212], [4.868, 2.918, 7.864], [9.285, 6.987, 6.176], [3.149, 9.836, 8.733], [3.721, 8.696, 15.36], [9.59, 3.572, 8.502], [6.321, 9.27, 5.242], [5.16, 0.651, 11.479], [9.541, 9.507, 8.084], [10.5, 2.09, 12.809], [3.066, 2.214, 5.942], [2.927, 6.045, 10.233], [0.346, 6.641, 5.784], [5.001, 4.247, 19.311], [8.52, 4.269, 19.416], [0.874, 7.848, 18.799], [3.327, 0.576, 21.95], [6.88, 3.098, 19.012], [8.576, 9.668, 21.472], [5.156, 9.572, 19.371], [6.825, 7.263, 23.485], [10.408, 1.435, 17.719], [8.378, 10.569, 13.863], [9.892, 2.908, 18.992], [6.574, 1.87, 17.352], [10.326, 5.824, 21.962], [3.322, 4.45, 23.435], [8.58, 3.159, 23.058], [3.33, 5.499, 19.693], [5.078, 8.411, 23.056], [6.82, 8.382, 19.724], [1.578, 6.94, 21.669], [5.075, 1.695, 21.665], [5.077, 6.942, 21.667], [3.324, 9.7, 23.418], [6.071, 0.422, 15.588], [8.419, 9.798, 19.305], [3.392, 3.286, 14.405], [3.331, 0.382, 19.834], [4.772, 3.002, 17.637], [1.393, 5.297, 17.698], [10.325, 7.262, 23.484], [3.326, 5.823, 21.962], [6.833, 0.387, 19.897], [1.592, 4.196, 19.31], [5.175, 0.552, 17.998], [1.589, 2.557, 17.964], [6.826, 5.826, 21.959], [3.371, 1.638, 18.168], [10.33, 2.01, 23.478], [10.024, 2.488, 16.043], [8.576, 8.414, 23.056], [5.414, 5.538, 17.644], [8.581, 4.418, 21.479], [1.58, 1.694, 21.66], [1.572, 9.666, 21.471], [6.749, 5.601, 19.849], [6.829, 9.706, 23.428], [5.95, 2.998, 15.459], [5.082, 9.667, 21.472], [10.331, 4.452, 23.436], [1.77, 9.402, 19.444], [3.326, 2.006, 23.485], [5.576, 8.471, 17.566], [10.35, 5.442, 19.822], [5.072, 4.416, 21.479], [5.076, 3.159, 23.06], [8.542, 5.69, 18.01], [6.827, 4.453, 23.43], [4.709, 1.776, 14.635], [7.02, 7.032, 18.253], [10.344, 6.628, 17.697], [3.361, 3.021, 19.677], [8.575, 6.943, 21.667], [10.328, 0.575, 21.952], [6.826, 2.013, 23.481], [1.577, 8.41, 23.056], [6.826, 0.577, 21.953], [3.329, 7.26, 23.488], [10.326, 9.704, 23.427], [8.578, 1.694, 21.665], [3.494, 8.429, 19.23], [5.047, 5.476, 14.41], [1.579, 3.159, 23.058], [1.577, 4.415, 21.476], [1.762, -0.045, 17.674], [8.681, 3.622, 14.042], [1.941, 0.152, 13.496], [5.847, 8.934, 15.677], [7.627, 9.39, 12.54], [7.903, 7.627, 11.738], [6.161, 8.691, 13.73], [8.367, 0.774, 17.756], [3.331, 1.05, 15.93], [2.18, 9.942, 15.721], [3.219, 6.845, 17.462], [6.272, 4.993, 15.903], [9.87, 5.231, 15.78], [6.882, 6.961, 16.0], [0.637, 6.113, 14.511], [4.14, 7.618, 13.104], [10.341, 0.115, 19.604], [10.303, 0.382, 13.661], [8.738, 8.232, 18.028], [5.156, 1.694, 12.684], [0.876, 7.446, 16.027], [0.28, 10.426, 15.534]]}, "run_times": ["melt and quench of 2 cells with the learned potential PET-MAD, 64 runs (166 atoms): 2,169 to 5,450 s each on 4 vCPUs (AMD EPYC, Intel Xeon).", "r²SCAN relaxation, 127 runs (166 atoms): 110 to 1,096 s each on 16 vCPUs (AMD EPYC, Intel Xeon).", "HSE06 single point, 4 runs (166 atoms): 696 to 1,161 s each on 16 vCPUs (Intel Xeon)."]}